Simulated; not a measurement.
{"formula": "Cs2BeBr4", "space_group": "Pnma", "property": "spin–orbit splittings at the band edges", "method": {"name": "r²SCAN with spin–orbit coupling", "program": "dft", "known_error": "In our tests on 11 semiconductors with no atom heavier than tellurium, r²SCAN's split-off energies were typically 5% under the measured ones (in Carrier and Wei, arXiv:cond-mat/0403409), while its gaps are usually too narrow, and its spin splittings have had only one test against measurement (Sakano et al., arXiv:1205.3005)."}, "notes": ["The bands, and so the gap, were made self-consistent with spin–orbit coupling, with no atom moved.", "The crystal has an inversion, which with time reversal keeps every level twofold, so no band's spins are split.", "The remaining notes are on the crystal's structure and ground state.", "The gap of a halide in r²SCAN+rVV10 is typically 25 to 35% too narrow, by our tests."], "structure": {"cell": {"a": 10.041, "b": 7.443, "c": 12.92}, "sites": [["Cs", "4c", 0.0285, 0.25, 0.1691], ["Cs", "4c", 0.3502, 0.25, 0.895], ["Be", "4c", 0.2529, 0.25, 0.5815], ["Br", "4c", 0.1939, 0.25, 0.4183], ["Br", "4c", 0.4706, 0.25, 0.6048], ["Br", "8d", 0.1695, 0.0095, 0.6535]], "relaxed_in": "r²SCAN+rVV10", "starting_structure": "a guess, made by putting other elements into another crystal's structure, and relaxing or resizing it with learned potentials"}, "values": {"r²SCAN_gap_without_the_coupling_eV": 5.45, "r²SCAN_gap_with_the_coupling_eV": 5.37, "valence_top_at": "Γ", "conduction_bottom_at": "Γ", "valence_spin_splitting_meV": 0, "valence_spin_splitting_coefficient_α_eV_Å": 0, "conduction_spin_splitting_meV": 0, "conduction_spin_splitting_coefficient_α_eV_Å": 0}, "ground_state": {"method": "r²SCAN+rVV10", "program": "dft", "energy_above_hull_meV_per_atom": 0, "magnetic_order": "none"}, "notes_on_the_results": {"notes": ["Without the coupling, neither edge is a threefold level that lies clear of the other bands, so no split-off energy is given."]}, "run_times": {"this_property": ["r²SCAN single point (28 atoms, 12 k-points): 23 s on 4 vCPUs (Intel Xeon).", "r²SCAN single point (28 atoms, 54 k-points): 18 s on 16 vCPUs (Intel Xeon).", "r²SCAN single point with band energies, 3 runs (28 atoms, 12 k-points): from 12 s (bands at 10 k-points) to 32 s (bands at 46 k-points) on 16 vCPUs (Intel Xeon), summing to 56 s.", "r²SCAN+SOC single point with band energies (28 atoms, 12 k-points, with a search for the band edges over many further k-points): 15 s on 16 vCPUs (AMD EPYC).", "Together these used 25 vCPU-minutes."]}}